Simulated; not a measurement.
{"material": "amorphous SiO₂/largely crystalline HfO₂ with an oxide layer of 75% Sr and 25% Zr", "family": "dipole layers between amorphous silica and largely crystalline hafnia", "design": {"dopant": "Sr", "codopant": "Zr", "share": 25}, "added_cations_1e14_per_cm2": {"Sr": 5.44, "Zr": 1.81}, "method": "Learned potentials made this structure. NEP89 quenched the two films, and PET-MAD relaxed them, and then, with every mass set to 25 u, melted the middle of the stack at 5000 K, held it at 3200 K for 4.5 ps, cooled it to 1400 K in 9 ps and then to 100 K, and relaxed it. r²SCAN at 500 eV (PAW, Γ point, dipole correction) then relaxed it for up to 12 steps, towards 0.12 eV/Å. Atoms tagged 0 stayed where the potentials put them, and those tagged 2 moved as one body. The undoped stacks' and crystalline oxides' values were calculated beforehand in the DFT code, with the same PAW files. A threshold shift is the vacuum step of a blank, which is the same stack with a layer of HfO₂, less this stack's.", "check_against_measurements": "This method missed its check: for six elements, differences between mean shifts were 0.32 V off, where 0.25 was allowed and predicting no change gives 0.44. That supports a large change's direction, and not its size. The other quantities are unchecked. Measured with Sr alone, in other stacks: the most negative of five caps of unknown dose (Kirsch et al., Applied Physics Letters, 2008), whose shifts were 0.25 to 0.6 V in size (Sivasubramani et al., VLSI Symposium 2007). No measured shift was compared for Zr.", "limits": "There is no silicon channel, gate metal or fixed charge, and the layer was put at the interface by hand. The potentials have no explicit long-range electrostatics. PET-MAD's energies favour large dipoles more than r²SCAN's do, so it probably exaggerates differences between layers. The slab's free faces can set its gap. The melt's height is fixed by an assumed volume for each oxide, which the added thickness mostly repeats.", "note": "This is one small glass. Its step scatters from glass to glass by 0.6 to 1.2 V, depending on the layer, so only the mean of many is a prediction. A state's shares are as the DFT code divides it among the atoms, and another division would give other shares.", "zero_of_the_shifts": "The blank only adds HfO₂ to HfO₂, which should shift nothing, yet its vacuum step lies 0.26 ± 0.05 V from that of the stack with no layer, for an unknown cause. So the zero of these shifts is unsure by about that much, and those from the blank were mostly more negative than the measured ones.", "threshold_shift_of_all_cells_V": {"mean": -1.057, "standard_error": 0.075, "cells": 128, "mean_from_the_stack_with_no_layer": -0.793}, "r2SCAN": {"vacuum_step_hafnia_less_silica_eV": -0.271, "slab_gap_eV": 4.353, "highest_filled_state_shares": {"Si": 0.0, "O": 0.95, "Hf": 0.04, "Sr": 0.0, "Zr": 0.0}, "lowest_empty_state_shares": {"Si": 0.0, "O": 0.4, "Hf": 0.56, "Sr": 0.01, "Zr": 0.03}, "threshold_shift_V": -1.257, "largest_force_left_eV_per_angstrom": 0.076, "dopants": {"Sr": {"effective_coordination_number": 5.68, "oxygen_bond_angstrom": 2.56, "share_of_its_oxygens_on_Si": 0.57, "share_of_its_oxygens_on_Hf": 0.53}, "Zr": {"effective_coordination_number": 5.7, "oxygen_bond_angstrom": 2.111, "share_of_its_oxygens_on_Si": 0.42, "share_of_its_oxygens_on_Hf": 0.58}}, "Si_O_Si_bridges": 43, "oxygens_on_one_Si": 11, "O_O_bonds": 0}, "structure_from_the_learned_potentials": {"cell_angstrom": [10.5, 10.5, 29.0], "elements": "Si O O O O O O O O O Si O Si O O Si Si Si O O O O Si O O O O O Si O O Si O O O Si Si O O O O O O O O Si O Si O O Si Si Si O Si Si Si Si O O Si O O Si O O O Si O O Si O O O Hf Hf Hf O O Hf Hf O O O O Hf O O O Hf O O Hf O O O Hf O O Hf Hf Hf O Hf O O O O Hf O Hf O O O Hf Hf O O O O Hf O Hf O Hf O O O O Hf O O O O O O O Hf O O O O Hf Hf Sr O O O Zr Sr Sr O O Sr O Zr O O Sr O Sr O", "tags": "101111111000101100001001001001001111110001001000101111111000110011000111211211111111222211121212121221211221222221112122212122121222112111211222111111111111111111", "positions_angstrom": [[5.823, 5.22, 12.545], [1.604, 3.578, 8.7], [8.822, 1.622, 9.844], [10.238, 3.399, 11.075], [7.41, 5.676, 12.378], [8.011, 9.674, 9.894], [6.959, 0.133, 12.299], [5.374, 5.086, 10.942], [5.435, 9.343, 10.66], [5.848, 6.997, 9.062], [1.526, 3.075, 7.166], [8.261, 9.441, 5.435], [9.192, 2.182, 11.334], [1.726, 1.472, 7.101], [9.661, 6.83, 12.358], [0.569, 6.861, 13.254], [8.939, 3.014, 6.082], [4.393, 4.19, 7.108], [9.164, 0.213, 7.558], [5.529, 4.785, 6.05], [4.049, 1.079, 10.368], [5.599, 0.946, 6.264], [9.341, 0.075, 5.941], [0.734, 5.433, 13.998], [7.541, 5.536, 7.62], [2.897, 3.779, 6.503], [6.029, 0.885, 14.981], [0.413, 10.182, 5.679], [8.28, 0.438, 8.879], [1.764, 7.057, 12.107], [4.138, 5.215, 8.341], [7.196, 8.347, 6.068], [1.486, 4.962, 10.656], [7.462, 8.199, 11.956], [0.419, 9.61, 10.429], [0.78, 0.493, 11.186], [1.478, 8.905, 9.424], [4.901, 6.166, 13.504], [1.435, 9.415, 7.919], [3.192, 10.084, 6.031], [8.231, 4.339, 5.378], [0.799, 8.141, 14.173], [5.116, 2.912, 7.804], [6.744, 0.899, 8.594], [8.282, 6.692, 9.941], [7.1, 5.345, 6.06], [7.702, 2.66, 7.105], [7.386, 6.855, 8.564], [2.922, 9.223, 10.107], [7.171, 6.848, 5.38], [1.268, 3.326, 10.331], [4.761, 5.931, 9.666], [3.237, 1.561, 11.693], [8.037, 2.638, 12.36], [4.26, 10.078, 9.819], [8.257, 6.816, 11.566], [6.979, 9.53, 11.13], [1.708, 10.411, 6.662], [7.702, 8.119, 7.597], [9.097, 1.572, 5.29], [8.952, 1.147, 16.507], [9.163, 10.373, 15.541], [4.488, 10.1, 8.26], [6.295, 1.896, 7.402], [1.184, 7.327, 9.499], [2.139, 0.382, 12.124], [5.653, 8.899, 6.085], [4.717, 10.113, 6.651], [10.487, 3.394, 6.592], [1.165, 1.596, 10.081], [1.97, 6.432, 10.603], [3.546, 6.703, 10.361], [4.775, 6.034, 23.71], [4.242, 7.196, 19.117], [5.111, 6.544, 15.765], [6.214, 9.537, 22.183], [1.908, 3.217, 18.23], [9.778, 6.148, 16.284], [3.07, 6.315, 15.718], [0.221, 0.843, 19.428], [6.268, 7.72, 19.299], [2.518, 3.008, 11.548], [9.192, 9.907, 19.55], [6.049, 2.066, 19.923], [2.333, 6.036, 23.659], [0.963, 2.536, 22.178], [10.026, 9.535, 23.71], [5.099, 0.786, 21.892], [2.161, 1.182, 18.625], [7.567, 0.724, 19.547], [6.993, 5.63, 15.498], [10.348, 7.786, 21.895], [4.445, 10.202, 16.094], [5.1, 7.784, 21.897], [5.18, 8.52, 15.115], [10.349, 4.286, 21.894], [2.74, 8.489, 19.067], [2.333, 2.536, 23.651], [4.788, 1.002, 17.643], [8.879, 4.284, 23.287], [6.216, 2.535, 22.188], [9.555, 4.144, 19.678], [10.026, 6.035, 23.71], [10.035, 7.92, 19.599], [6.426, 9.574, 20.026], [5.099, 4.284, 21.896], [2.375, 0.783, 21.696], [8.024, 4.502, 18.357], [0.964, 6.036, 22.184], [2.333, 9.539, 23.657], [3.627, 4.283, 23.284], [7.584, 2.538, 23.666], [7.627, 4.281, 21.703], [10.337, 1.139, 17.454], [8.038, 6.066, 17.185], [4.366, 5.123, 19.102], [7.627, 0.791, 21.703], [0.811, 2.778, 20.046], [7.626, 7.785, 21.702], [4.774, 9.534, 23.707], [3.627, 0.784, 23.282], [3.819, 9.8, 19.95], [6.213, 6.034, 22.186], [9.01, 2.122, 19.746], [3.628, 7.784, 23.285], [7.584, 9.539, 23.657], [4.31, 1.643, 12.871], [2.377, 4.287, 21.698], [1.042, 9.439, 20.053], [8.878, 7.785, 23.286], [10.027, 2.534, 23.707], [10.348, 0.785, 21.892], [10.377, 6.013, 20.167], [0.168, 4.275, 18.054], [4.774, 2.533, 23.71], [3.69, 3.214, 19.261], [3.203, 9.113, 17.281], [4.142, 1.17, 19.496], [7.584, 6.036, 23.659], [8.577, 2.535, 15.753], [8.294, 7.396, 18.77], [2.376, 7.785, 21.701], [0.964, 9.536, 22.182], [8.879, 0.785, 23.286], [0.966, 9.625, 16.07], [2.975, 10.484, 14.959], [10.008, 0.944, 12.072], [7.693, 0.864, 17.552], [1.303, 5.744, 16.73], [7.502, 9.244, 14.405], [6.388, 2.876, 17.018], [6.109, 5.891, 20.071], [5.806, 3.809, 13.347], [3.212, 8.705, 13.291], [1.98, 3.814, 16.283], [6.261, 1.813, 13.265], [6.301, 7.432, 17.296], [5.064, 5.001, 17.308], [8.935, 4.382, 14.205], [0.877, 7.714, 18.098], [2.887, 4.254, 14.003], [2.444, 5.327, 18.46]]}, "structure_after_r2SCAN": {"cell_angstrom": [10.5, 10.5, 29.0], "elements": "Si O O O O O O O O O Si O Si O O Si Si Si O O O O Si O O O O O Si O O Si O O O Si Si O O O O O O O O Si O Si O O Si Si Si O Si Si Si Si O O Si O O Si O O O Si O O Si O O O Hf Hf Hf O O Hf Hf O O O O Hf O O O Hf O O Hf O O O Hf O O Hf Hf Hf O Hf O O O O Hf O Hf O O O Hf Hf O O O O Hf O Hf O Hf O O O O Hf O O O O O O O Hf O O O O Hf Hf Sr O O O Zr Sr Sr O O Sr O Zr O O Sr O Sr O", "tags": "101111111000101100001001001001001111110001001000101111111000110011000111211211111111222211121212121221211221222221112122212122121222112111211222111111111111111111", "positions_angstrom": [[5.879, 5.274, 12.419], [1.604, 3.578, 8.7], [8.851, 1.643, 9.787], [10.279, 3.462, 11.017], [7.451, 5.698, 12.168], [8.019, 9.666, 9.859], [7.069, 0.222, 12.212], [5.382, 5.002, 10.852], [5.431, 9.398, 10.682], [5.848, 6.997, 9.062], [1.526, 3.075, 7.166], [8.261, 9.441, 5.435], [9.237, 2.241, 11.253], [1.726, 1.472, 7.101], [9.682, 6.915, 12.284], [0.587, 7.095, 13.16], [8.939, 3.014, 6.082], [4.393, 4.19, 7.108], [9.164, 0.213, 7.558], [5.529, 4.785, 6.05], [4.016, 1.118, 10.254], [5.599, 0.946, 6.264], [9.341, 0.075, 5.941], [0.78, 5.723, 13.997], [7.541, 5.536, 7.62], [2.897, 3.779, 6.503], [6.202, 1.002, 14.811], [0.413, 10.182, 5.679], [8.28, 0.438, 8.879], [1.791, 7.137, 12.028], [4.138, 5.215, 8.341], [7.196, 8.347, 6.068], [1.555, 4.986, 10.666], [7.462, 8.237, 11.906], [0.441, 9.63, 10.441], [0.807, 0.535, 11.167], [1.485, 8.919, 9.428], [4.925, 6.318, 13.207], [1.435, 9.415, 7.919], [3.192, 10.084, 6.031], [8.231, 4.339, 5.378], [0.798, 8.444, 13.953], [5.116, 2.912, 7.804], [6.744, 0.899, 8.594], [8.357, 6.758, 9.868], [7.1, 5.345, 6.06], [7.702, 2.66, 7.105], [7.386, 6.855, 8.564], [2.933, 9.225, 10.112], [7.171, 6.848, 5.38], [1.301, 3.344, 10.31], [4.77, 5.92, 9.648], [3.305, 1.608, 11.631], [8.069, 2.791, 12.189], [4.258, 10.097, 9.811], [8.287, 6.9, 11.481], [6.991, 9.583, 11.108], [1.708, 10.411, 6.662], [7.702, 8.119, 7.597], [9.097, 1.572, 5.29], [9.047, 1.48, 16.042], [9.317, 10.699, 15.114], [4.488, 10.1, 8.26], [6.295, 1.896, 7.402], [1.209, 7.335, 9.447], [2.186, 0.455, 12.069], [5.653, 8.899, 6.085], [4.717, 10.113, 6.651], [10.487, 3.394, 6.592], [1.154, 1.621, 10.042], [2.003, 6.463, 10.557], [3.582, 6.723, 10.345], [4.941, 6.43, 23.185], [4.317, 7.486, 18.76], [5.149, 6.862, 15.374], [6.38, 9.933, 21.658], [2.071, 3.572, 17.736], [9.754, 6.596, 15.955], [3.116, 6.675, 15.289], [0.351, 1.231, 18.934], [6.293, 8.138, 18.857], [2.556, 3.033, 11.477], [9.322, 10.299, 19.034], [6.199, 2.47, 19.432], [2.5, 6.432, 23.134], [1.13, 2.932, 21.653], [10.192, 9.932, 23.185], [5.265, 1.183, 21.367], [2.289, 1.51, 18.151], [7.706, 1.109, 19.058], [7.087, 6.127, 15.03], [10.514, 8.182, 21.37], [4.572, 10.439, 15.752], [5.266, 8.181, 21.371], [5.213, 8.782, 14.653], [10.516, 4.683, 21.369], [2.822, 8.768, 18.667], [2.5, 2.932, 23.126], [4.941, 1.241, 17.289], [9.046, 4.68, 22.762], [6.383, 2.932, 21.663], [9.694, 4.514, 19.166], [10.192, 6.431, 23.184], [10.102, 8.301, 19.096], [6.54, 9.996, 19.542], [5.266, 4.681, 21.37], [2.541, 1.18, 21.171], [8.155, 4.827, 17.877], [1.131, 6.433, 21.659], [2.5, 9.936, 23.131], [3.794, 4.679, 22.759], [7.751, 2.934, 23.141], [7.794, 4.677, 21.178], [10.44, 1.573, 16.967], [8.025, 6.45, 16.803], [4.488, 5.443, 18.718], [7.793, 1.187, 21.178], [0.951, 3.169, 19.533], [7.792, 8.182, 21.177], [4.941, 9.931, 23.182], [3.794, 1.18, 22.756], [3.938, 10.085, 19.493], [6.38, 6.43, 21.66], [9.146, 2.509, 19.254], [3.795, 8.18, 22.76], [7.75, 9.935, 23.131], [4.476, 1.728, 12.686], [2.544, 4.683, 21.172], [1.152, 9.811, 19.547], [9.045, 8.181, 22.761], [10.194, 2.93, 23.182], [10.514, 1.181, 21.367], [10.47, 6.4, 19.655], [0.306, 4.649, 17.522], [4.941, 2.929, 23.185], [3.864, 3.518, 18.753], [3.333, 9.322, 16.884], [4.255, 1.479, 19.102], [7.751, 6.433, 23.133], [8.558, 2.818, 15.272], [8.332, 7.83, 18.309], [2.543, 8.181, 21.176], [1.13, 9.932, 21.657], [9.046, 1.181, 22.761], [1.103, 10.047, 15.733], [3.11, 10.789, 14.641], [10.039, 1.024, 12.036], [7.814, 1.181, 17.086], [1.316, 6.104, 16.283], [7.664, 9.29, 14.354], [6.432, 3.177, 16.677], [6.288, 6.276, 19.564], [5.854, 3.944, 13.336], [3.307, 8.812, 13.08], [2.154, 4.11, 15.827], [6.405, 1.949, 13.148], [6.313, 7.902, 16.855], [5.251, 5.382, 16.927], [8.997, 4.667, 13.928], [0.969, 8.036, 17.624], [2.931, 4.552, 13.635], [2.594, 5.643, 17.993]]}, "run_times": ["melt and quench of 2 cells with the learned potential PET-MAD, 64 runs (162 atoms): 3,407 to 6,170 s each on 4 vCPUs (AMD EPYC).", "r²SCAN relaxation, 128 runs (162 atoms): 111 to 1,262 s each on 16 vCPUs (AMD EPYC, Intel Xeon).", "HSE06 single point, 4 runs (162 atoms): 439 to 702 s each on 16 vCPUs (AMD EPYC)."]}